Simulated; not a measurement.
{"formula": "BaSn2O3", "space_group": "Imma", "property": "Seebeck coefficient against doping and temperature", "of": {"carriers": "holes"}, "method": {"name": "Boltzmann equation at a constant relaxation time, on HSE06's bands with spin–orbit coupling, as our own script fitted them to its levels and r²SCAN's", "program": "The DFT code and BoltzTraP2 26.3.1", "known_error": "In our tests on 16 doped crystals with gaps under 1 eV in r²SCAN, it missed 66 measured coefficients by 20 μV/K in the median, and nine in ten by under 70."}, "notes": ["BoltzTraP2 interpolated the bands from 292 k-points that symmetry leaves distinct, and misses further points near the edges by about 1 meV.", "Each mass is that of one parabolic band with as many holes and the same conductivity or Seebeck coefficient.", "The values without an axis are for grains of all orientations side by side.", "While one sign of carrier conducts, the coefficient depends on how the relaxation time changes with energy, and not on its length. The second set of values has scattering in proportion to the density of states, which in doped crystals missed measurements by more, nearly always falling short, and sometimes had the wrong sign.", "The highest power factor is sought among the dopings of 10¹⁷ to 10²¹ per cm³ that give the coefficient the carriers' own sign, and leave the Fermi level within 0.5 eV of the gap.", "Doping only moves the Fermi level in the static crystal's bands, which is crude at 10²¹ per cm³. Phonon drag and polarons are left out, and whether the crystal can be so doped or so heated isn't calculated."], "caution": "Some of these results are doubtful; see the notes after them.", "structure": {"cell": {"a": 6.203, "b": 8.119, "c": 10.253}, "sites": [["Ba", "4e", 0, 0.25, 0.0459], ["Sn", "8h", 0, 0.0013, 0.6543], ["O", "4e", 0, 0.25, 0.3143], ["O", "8f", 0.2789, 0, 0]], "relaxed_in": "r²SCAN", "starting_structure": "a calculated one from the Open Quantum Materials Database"}, "values": {"net_doping_per_cm3": [1e+18, 1e+19, 1e+20, 1e+21], "seebeck_coefficient_microvolt_per_K": {"300 K": [472, 279, 120, 24], "600 K": [575, 378, 193, 49], "900 K": [625, 430, 237, 71]}, "seebeck_coefficient_with_scattering_by_density_of_states_microvolt_per_K": {"300 K": [402, 211, 66, 18], "600 K": [509, 313, 141, 35], "900 K": [571, 377, 192, 52]}, "seebeck_coefficient_by_axis_microvolt_per_K": {"a": {"300 K": [468, 274, 115, 24], "600 K": [570, 374, 189, 47], "900 K": [619, 426, 234, 68]}, "b": {"300 K": [479, 286, 127, 24], "600 K": [583, 386, 199, 48], "900 K": [632, 435, 241, 71]}, "c": {"300 K": [451, 257, 91, 34], "600 K": [542, 346, 162, 65], "900 K": [594, 406, 218, 92]}}, "conductivity_over_relaxation_time_1e18_per_ohm_m_s": {"300 K": [0.063, 0.62, 5.6, 42], "600 K": [0.055, 0.55, 5.2, 41], "900 K": [0.05, 0.5, 4.8, 40]}, "conductivity_over_relaxation_time_by_axis_1e18_per_ohm_m_s": {"a": {"300 K": [0.073, 0.72, 6.3, 45], "600 K": [0.061, 0.61, 5.7, 44], "900 K": [0.055, 0.55, 5.3, 42]}, "b": {"300 K": [0.097, 0.96, 9.2, 74], "600 K": [0.09, 0.9, 8.7, 72], "900 K": [0.085, 0.85, 8.3, 70]}, "c": {"300 K": [0.019, 0.19, 1.4, 6.9], "600 K": [0.014, 0.13, 1.1, 7.2], "900 K": [0.011, 0.11, 0.97, 7.4]}}, "undoped_seebeck_coefficient_microvolt_per_K": {"600 K": -157, "900 K": -104}, "undoped_seebeck_coefficient_with_scattering_by_density_of_states_microvolt_per_K": {"600 K": -246, "900 K": -175}, "undoped_seebeck_coefficient_by_axis_microvolt_per_K": {"a": {"600 K": -522, "900 K": -375}, "b": {"600 K": 1169, "900 K": 847}, "c": {"600 K": -792, "900 K": -608}}, "undoped_conductivity_over_relaxation_time_1e18_per_ohm_m_s": {"600 K": 3.2e-05, "900 K": 0.0036}, "undoped_conductivity_over_relaxation_time_by_axis_1e18_per_ohm_m_s": {"a": {"600 K": 5.3e-05, "900 K": 0.0059}, "b": {"600 K": 2.3e-05, "900 K": 0.0028}, "c": {"600 K": 1.8e-05, "900 K": 0.002}}, "undoped_carriers_of_each_sign_per_cm3": {"600 K": 260000000000000.0, "900 K": 3.1e+16}, "fermi_level_below_the_valence_band_top_eV": {"300 K": [-0.07, -0.01, 0.08, 0.34], "600 K": [-0.21, -0.09, 0.05, 0.34], "900 K": [-0.37, -0.19, 0.0, 0.33]}, "conductivity_mass_in_electron_masses": {"300 K": [0.45, 0.45, 0.5, 0.68], "600 K": [0.51, 0.52, 0.54, 0.69], "900 K": [0.56, 0.56, 0.58, 0.71]}, "seebeck_mass_in_electron_masses": {"300 K": [0.85, 0.86, 0.97, 0.81], "600 K": [0.94, 0.94, 0.97, 0.82], "900 K": [0.94, 0.94, 0.94, 0.81]}, "highest_power_factor_over_relaxation_time_1e10_W_per_m_K2_s": {"300 K": 8.1, "600 K": 20, "900 K": 32}, "doping_at_that_power_factor_per_cm3": {"300 K": 1e+20, "600 K": 2e+20, "900 K": 3e+20}, "seebeck_coefficient_at_that_power_factor_microvolt_per_K": {"300 K": 116, "600 K": 149, "900 K": 159}, "gap_of_these_bands_eV": 1.28}, "ground_state": {"method": "r²SCAN", "program": "dft", "energy_above_hull_meV_per_atom": 98, "magnetic_order": "none"}, "notes_on_the_results": {"notes": ["The bands are r²SCAN's, corrected by a fit to HSE06's own levels at 37 k-points. Near the edges the fit misses a point that is left out of it by about 2 meV, on average.", "The bands have a gap of 1.28 eV, against a gap of 0.93 eV in r²SCAN with spin–orbit coupling.", "Within 0.3 eV of their top, the valence bands have maxima at a point near k = (0, 0, 0.44) (2 valleys). Here k is in the reciprocal axes of the conventional cell. Valleys with a barrier of under 15 meV between them count as one.", "The undoped values hang on the gap, and the coefficient above all on the assumption that electrons and holes have the same relaxation time. At 600 and 900 K they hold only for a perfect crystal, since a real one's defects can outnumber so few carriers. At 600 K the coefficient can be tens of μV/K off, since the sums count no state over 18 kT from the Fermi level. At 300 K the gap is too wide for the sums to give them.", "The remaining notes are on the crystal's structure and ground state.", "Another structure of this formula, one from OQMD in space group C2/c, lies 15 meV per atom below the crystal.", "At its size, the gap in r²SCAN is typically 20 to 40% too narrow, by our tests, and can be under half the real one."]}, "run_times": {"this_property": ["r²SCAN+SOC single point with band energies, 6 runs (12 atoms, 75 k-points): from 9 s (bands at 6 k-points) to 54 s (bands at 108 k-points) on 16 vCPUs, summing to 2.5 min.", "Gaussian-process model of a hybrid's correction to the bands, 3 runs: 1 to 2 s each on 4 vCPUs (AMD EPYC), summing to 4 s.", "HSE06+SOC single point with band energies, 2 runs (12 atoms, 16 k-points, light settings): 1.8 min (bands at 13 k-points) and 2.5 min (bands at 18 k-points) on 16 vCPUs (Intel Xeon).", "BoltzTraP2, band interpolation and Boltzmann transport (12 atoms, 5 bands, 292 irreducible k-points): 9 s on 4 vCPUs (AMD EPYC).", "BoltzTraP2, band interpolation and search for valleys (12 atoms, 5 bands, 292 irreducible k-points): 7 s on 4 vCPUs (AMD EPYC).", "Together these used 1.8 vCPU-hours."]}}